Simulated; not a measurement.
{"material": "amorphous ZnSnO₃", "defect": "H in place of O", "method": "These results are calculated by density functional theory, in the hybrid HSE06 unless a key names another functional. The film is modelled by 6 periodic cells, with no surface, which were chosen from 8 for a low energy and a wide gap. First the learned potential PET-MAD-S 1.6 quenched them from the melt at about 60 K/ps, with springs to keep hot anions from pairing. r²SCAN then aged each by keeping whichever of over 100 local disturbances lowered it, and r²SCAN+rVV10 relaxed it to zero stress. Plain r²SCAN then relaxed its atoms once more. Each site is a random O atom of a cell. The film only relaxes about the defect, and isn't melted or annealed with it, so an impurity that was there during growth may be bonded otherwise. Our plane-wave PAW DFT code relaxed each charge at fixed volume and spin, first in r²SCAN (500 eV) from distorted starts and from the neighbouring charges' structures, and then in HSE06 (450 eV) from the best of those, at the k-point (¼, ¼, ¼), with Γ too for the band edges. Spin–orbit coupling and zero-point motion are left out. Charged cells have Kumagai and Oba's correction, and vertical levels that of Gake et al., both in our own code, with the film's dielectric constants from perturbation theory in r²SCAN, at Γ in one to three of its cells.", "known_error": "In our tests, mostly on vacancies, H and main-group guests in oxides and nitrides, a site's thermodynamic level in HSE06 moved by 0.05 eV in VASP at the same structures (root mean square), by 0.2 in a cell four times as large, and by 0.2 with 60% more starts, which moved a mean of six sites by 0.1. Most hardly moved, and a few by 1 eV or more. Those starts moved HSE06's vertical levels by 0.4 eV, and formation energies in both HSE06 and r²SCAN by 0.2, apart from two sites in Si₃N₄. Where we compared them, HSE06's gaps of such cells lay from about 1.5 eV under measured ones (SiO₂ and AlN) to about 1 over (Nb₂O₅), so whether a level near an edge is in a real film's gap isn't settled.", "check_against_measurements": "In HSE06, eleven vertical levels in amorphous oxides were 0.9 eV from measured absorption, photoemission and detrapping energies (root mean square), which misses our bar of 0.6, though an absorption also has the attraction that these leave out. The error in a change was 1.2 eV, against 2.1 for predicting none. HSE06's thermodynamic levels in two silicate glasses failed against redox potentials in melts: under 80% of pairs were in order, and changes were worse than predicting none. A melt compensates each charge and these cells don't, and the errors follow the defect's charge, by about 1 eV for each unit.", "definitions": "A level is the Fermi level at which two relaxed charges are equal in energy, whatever barrier lies between them. A vertical level keeps the atoms of its first charge, and has no attraction between electron and hole. Each method's edges are its own highest filled and lowest empty levels of the same cell with nothing added. They can be tail states, and they and the film's own traps can lie on the miscoordinated atoms that a fast quench leaves. U is the level at which a charge gains an electron less that at which it loses one. It is given only at sites where every carrier is on or beside the defect, so its mean needn't be the difference of the mean levels. A carrier counts as spread if under about half of it lies in a sphere of 15 atoms' volume. So small a cell can't hold a shallow, hydrogen-like state. A state with no unpaired electron is spin-restricted. Each method has its own state of each charge, which is the lowest that it found, except that one with a spread carrier has to be 0.7 eV lower to count, and one with a carrier trapped elsewhere 0.5 eV. Charges that weren't tried can be lower, as the film itself can trap further carriers. A bond is any contact within 0.45 Å of the covalent radii's sum that no third atom bridges at over 80°. Formation energies have the Fermi level at the method's own valence edge, and exchange atoms with H₂ molecules and O₂ molecules. They leave out what the glass itself gained, where undoing the defect shows a gain. An atom's spin or share is that in its Voronoi cell.", "charges_tried": ["+1", "0", "−1"], "site": "3 of 6", "place_angstrom": [10.38, 9.88, 4.13], "bonds_of_the_O_that_was_there_in_r2scan": "Sn at 1.96, Sn at 1.97, Zn at 2.11 Å", "the_host_cells_atoms_by_number_of_bonds_in_r2scan": {"O": {"2": 1, "3": 41, "4": 21}, "Sn": {"5": 8, "6": 13}, "Zn": {"3": 1, "4": 14, "5": 4, "6": 2}}, "structure_before_relaxing_made_from_the_r2scan_host": {"lattice_angstrom": [[10.747, 0.144, -0.182], [0.147, 10.526, 0.049], [-0.184, 0.046, 11.18]], "positions_angstrom": {"O1": [6.82, 2.32, 3.03], "O2": [4.35, 3.52, 1.99], "O3": [1.56, 0.94, 6.04], "O4": [7.08, 4.97, 2.16], "O5": [7.14, 5.18, 10.19], "O6": [6.42, 7.55, 11.11], "O7": [0.71, 6.9, 3.34], "O8": [3.23, 8.12, 7.2], "O9": [0.74, 7.63, 8.94], "O10": [10.51, 2.65, 7.23], "O11": [6.97, 9.9, 4.93], "O12": [8.14, 3.71, 7.45], "O13": [9.22, 7.09, 1.08], "O14": [3.57, 2.72, 4.44], "O15": [8.65, 7.45, 4.79], "O16": [3.98, 8.42, 2.37], "O17": [5.56, 3.56, 8.51], "O18": [9.0, 10.28, 1.5], "O19": [3.34, 8.8, 10.35], "O20": [5.9, 2.5, 5.88], "O21": [1.92, 6.29, 5.55], "O22": [2.6, 9.15, 4.46], "O23": [1.3, 2.21, 9.91], "O24": [6.49, 4.95, 4.73], "O25": [5.84, 9.94, 0.78], "O26": [9.66, 2.1, 3.39], "O27": [3.05, 2.8, 7.58], "O28": [10.32, 4.84, 9.75], "O29": [8.89, 2.28, 9.84], "O30": [3.14, 5.52, 3.11], "O31": [10.57, 8.87, 6.55], "O32": [1.15, 9.35, 1.92], "O33": [1.94, 5.27, 8.32], "O34": [4.54, 6.24, 0.67], "O35": [6.33, 1.92, 11.17], "O36": [4.6, 0.31, 3.54], "O37": [4.3, 4.94, 6.59], "O38": [1.01, 3.81, 4.9], "O39": [1.94, 10.29, 8.63], "O40": [1.55, 3.63, 1.38], "O41": [9.92, 10.72, 8.69], "O42": [3.38, 4.0, 10.57], "O43": [7.91, 9.71, 10.26], "O44": [10.13, 5.88, 6.5], "O45": [10.47, 9.08, 10.67], "O46": [4.6, 10.59, 6.8], "O47": [6.67, 6.29, 7.18], "O48": [10.79, 1.36, 0.62], "O49": [6.79, 7.93, 2.67], "O50": [8.1, 8.82, 7.16], "O51": [8.65, 0.95, 5.89], "O52": [4.24, 0.82, 9.42], "O53": [1.63, 6.42, 0.53], "O54": [9.17, 5.02, 3.72], "O55": [5.76, 8.98, 8.79], "O56": [9.34, 3.94, 0.85], "O57": [4.66, 6.38, 8.94], "O58": [1.47, 1.1, 3.34], "O59": [4.83, 7.46, 4.8], "O60": [6.83, 0.99, 8.24], "O61": [3.39, 1.13, 1.27], "O62": [8.62, 7.1, 9.06], "Sn63": [8.69, 1.75, 7.75], "Sn64": [4.8, 8.21, 0.55], "Sn65": [8.45, 3.46, 2.54], "Sn66": [10.47, 0.45, 2.45], "Sn67": [0.3, 7.62, 1.49], "Sn68": [7.52, 6.29, 3.62], "Sn69": [10.86, 5.73, 4.62], "Sn70": [1.47, 1.63, 7.98], "Sn71": [6.08, 0.25, 10.08], "Sn72": [10.66, 3.22, 10.93], "Sn73": [2.84, 7.24, 4.0], "Sn74": [9.73, 8.71, 8.5], "Sn75": [3.09, 5.03, 1.15], "Sn76": [2.69, 2.49, 2.64], "Sn77": [3.8, 9.54, 8.42], "Sn78": [9.28, 0.36, 10.7], "Sn79": [6.56, 6.97, 9.16], "Sn80": [8.96, 9.43, 5.39], "Sn81": [5.5, 9.03, 3.79], "Sn82": [6.33, 4.29, 6.68], "Sn83": [3.76, 4.58, 8.67], "Zn84": [6.49, 9.94, 7.06], "Zn85": [1.63, 7.0, 7.34], "Zn86": [8.45, 6.78, 6.69], "Zn87": [1.22, 9.57, 5.7], "Zn88": [3.29, 12.52, 10.73], "Zn89": [3.48, 0.83, 5.2], "Zn90": [1.49, 9.11, 10.17], "Zn91": [2.88, 10.1, 2.59], "Zn92": [0.2, 2.08, 5.11], "Zn93": [7.9, 8.67, 1.0], "Zn94": [4.91, 1.86, 7.58], "Zn95": [9.08, 5.74, -0.34], "Zn96": [4.62, 6.89, 6.7], "Zn97": [2.78, 4.05, 5.71], "Zn98": [1.08, 5.97, 9.87], "Zn99": [5.31, 3.67, 3.74], "Zn100": [6.99, 3.27, 9.94], "Zn101": [7.03, 1.41, 4.76], "Zn102": [5.46, 1.4, 1.66], "Zn103": [10.04, 4.49, 7.8], "Zn104": [6.26, 5.5, 0.57], "H105": [10.38, 9.88, 4.13]}}, "gap_in_hse06_ev": 2.51, "gap_in_r2scan_ev": 1.28, "levels": [{"charges": "+1/0", "above_valence_edge_in_hse06_ev": null, "below_conduction_edge_in_hse06_ev": null, "notes_on_hse06": ["Here there is no value, as a carrier is spread over the cell at charge 0."]}, {"charges": "0/−1", "above_valence_edge_in_hse06_ev": null, "below_conduction_edge_in_hse06_ev": null, "notes_on_hse06": ["Here there is no value, as a carrier is spread over the cell at charge 0."]}, {"charges": "+1/−1", "above_valence_edge_in_hse06_ev": 3.1, "below_conduction_edge_in_hse06_ev": -0.6, "above_valence_edge_in_r2scan_ev": 2.07, "notes_on_hse06": ["Here it lies above the conduction edge, so charge −1 is at best metastable."]}], "states_in_hse06": [{"charge": "+1", "unpaired_electrons": 0, "lowest_of_the_charges_tried_at_fermi_levels": "throughout the gap", "formation_energy_in_hse06_ev": 0.37, "formation_energy_in_r2scan_ev": 1.44, "correction_included_in_hse06_ev": 0.07, "bonds_of_the_added_H": "Sn at 1.78, Sn at 1.96 Å", "unpaired_electrons_tried_in_either_method": [0], "starts": {"HSE06": 1, "r²SCAN": 7}, "largest_force_ev_per_angstrom": 0.008, "relaxed_positions_of_atoms_that_moved_over_0.15_angstrom": {"O8": [3.1, 8.22, 7.21], "O22": [2.42, 9.13, 4.48], "O32": [1.06, 9.35, 2.09], "Zn87": [1.66, 9.49, 6.22], "Zn89": [3.58, 0.99, 5.27], "Zn97": [2.81, 4.27, 5.49], "H105": [9.98, 9.88, 3.92]}}, {"charge": "0", "unpaired_electrons": 1, "carriers": "some spread over the cell", "bonds_of_the_added_H": "Sn at 1.78, Sn at 1.96 Å", "atoms_with_most_spin": [{"atom": "Sn68", "spin": 0.04, "from_the_added_atom_angstrom": 4.4, "bonds": "O at 2.01, O at 2.02, O at 2.02, O at 2.03, O at 2.07 Å"}], "unpaired_electrons_tried_in_either_method": [1], "starts": {"HSE06": 3, "r²SCAN": 13}, "largest_force_ev_per_angstrom": 0.011, "relaxed_positions_of_atoms_that_moved_over_0.15_angstrom": {"O8": [3.1, 8.21, 7.21], "O22": [2.4, 9.13, 4.48], "O27": [3.14, 2.77, 7.73], "O32": [1.05, 9.35, 2.08], "Zn87": [1.67, 9.49, 6.22], "Zn89": [3.59, 1.0, 5.28], "Zn91": [2.84, 10.12, 2.73], "Zn97": [2.82, 4.3, 5.44], "H105": [9.97, 9.86, 3.92]}}, {"charge": "−1", "unpaired_electrons": 0, "carriers": "on or beside the defect", "formation_energy_in_hse06_ev": 6.57, "formation_energy_in_r2scan_ev": 5.58, "correction_included_in_hse06_ev": 0.15, "bonds_of_the_added_H": "Sn at 1.84, Sn at 1.86 Å", "shortest_new_or_shortened_unbridged_contacts_between_the_films_cations": ["Sn66–Sn80 at 3.02 Å"], "other_minima": [{"uncorrected_energy_over_this_in_hse06_ev": 0.49, "unpaired_electrons": 2, "carriers": "some away from the defect"}], "unpaired_electrons_tried_in_either_method": [0, 2], "starts": {"HSE06": 2, "r²SCAN": 19}, "largest_force_ev_per_angstrom": 0.039, "relaxed_positions_of_atoms_that_moved_over_0.15_angstrom": {"O6": [6.28, 7.62, 11.11], "O7": [0.87, 6.7, 3.22], "O8": [3.08, 8.26, 7.07], "O14": [3.43, 2.8, 4.4], "O15": [8.96, 7.36, 4.69], "O16": [4.25, 8.27, 2.56], "O18": [8.79, 10.37, 1.51], "O19": [3.47, 8.62, 10.05], "O22": [2.29, 8.98, 4.25], "O25": [5.65, 9.95, 0.74], "O30": [3.43, 5.46, 3.12], "O31": [10.77, 8.96, 6.45], "O32": [2.25, 8.69, 1.09], "O34": [4.41, 6.23, 0.58], "O38": [0.86, 3.84, 5.03], "O48": [10.68, 1.3, 0.75], "O49": [6.96, 7.98, 2.81], "O50": [8.32, 8.89, 6.95], "O51": [8.76, 1.08, 5.89], "O53": [1.5, 6.09, 0.51], "O55": [5.83, 8.94, 8.58], "O57": [4.7, 6.38, 8.79], "O58": [1.37, 0.87, 3.24], "O59": [4.8, 7.58, 4.96], "Sn64": [4.53, 8.24, 0.58], "Sn66": [10.19, 0.39, 2.66], "Sn67": [0.5, 7.63, 1.42], "Sn74": [9.82, 8.75, 8.39], "Sn76": [2.61, 2.31, 2.63], "Sn80": [9.24, 9.56, 5.18], "Zn87": [1.74, 9.49, 6.01], "Zn89": [3.58, 1.02, 5.24], "Zn90": [1.6, 9.14, 10.28], "Zn91": [2.82, 9.94, 2.56], "Zn92": [0.01, 2.12, 5.33], "Zn99": [4.99, 4.1, 3.67], "Zn104": [6.23, 5.66, 0.59], "H105": [11.01, 9.25, 2.34]}}]}